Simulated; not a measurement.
{"formula": "Ag3Zn7Al2", "space_group": "P2/m", "property": "orbital make-up of the electronic states", "method": {"name": "r²SCAN, with Löwdin's projections of the states", "program": "our DFT code", "known_error": "In our tests on 61 crystals, our DFT code and VASP agreed within 0.05 eV on a centre and 1 point on a share nine times in ten, but another choice of orbitals often changes a share by 10 to 60% of itself, and typically moves a centre by 0.1 eV, or by 0.3 for an early metal's d and 0.7 for a metal's p."}, "notes": ["Our DFT code projects the states on free atoms' orbitals, made orthogonal by Löwdin's method, and our own script averages over energy, so counts and shares are approximate.", "A shell's centre is the mean energy of the middle 80% of its filled states, over all its element's atoms, and its marks are the means around their 10% and 90% points. Its count includes its share of the bonds, so a formally empty shell has one too.", "In our tests against measurement (in arXiv:1505.05245 and arXiv:2007.11150), r²SCAN put the d states of Zn and Cd 1.6 to 3.2 eV too high.", "Energies are from the Fermi level, and states are counted down to −12 eV, or −17 for Zn 3d and Al 3p. A shell may have gaps between its marks, so its centre is a mean and needn't be a level. Weight in a distant band can pull a mark far out, and the centre too.", "Densities of states are of both spins, and are converged to about 5%, except beside narrow peaks and in dips. Those at the Fermi level are averaged over about 0.1 eV, so beside a steep edge they take in its tail."], "caution": "Some of these results are doubtful; see the notes after them.", "structure": {"cell": {"a": 4.427, "b": 2.752, "c": 15.867, "beta": 97.99}, "sites": [["Ag", "1a", 0, 0, 0], ["Ag", "2n", 0.2973, 0.5, 0.6232], ["Zn", "1e", 0.5, 0.5, 0], ["Zn", "2m", 0.233, 0, 0.4614], ["Zn", "2m", 0.2923, 0, 0.8517], ["Zn", "2n", 0.2193, 0.5, 0.1557], ["Al", "2m", 0.1681, 0, 0.2963]], "relaxed_in": "r²SCAN", "starting_structure": "a calculated one from the Alexandria database"}, "values": {"filled_shells": {"Ag 4d": {"electrons_per_atom": 9.8, "centre_eV": -5.48, "lower_mark_eV": -6.9, "upper_mark_eV": -4.3}, "Zn 3d": {"electrons_per_atom": 10.0, "centre_eV": -7.97, "lower_mark_eV": -8.5, "upper_mark_eV": -7.3}, "Al 3p": {"electrons_per_atom": 2.9, "centre_eV": -3.71, "lower_mark_eV": -7.9, "upper_mark_eV": -0.7}}, "states_at_the_fermi_level_per_eV_per_atom": 0.22, "mean_states_per_eV_per_atom_in_ranges_from_the_fermi_level": {"−1.5 to 0 eV": 0.27, "−0.3 to 0 eV": 0.24, "0 to 0.3 eV": 0.23, "0 to 1.5 eV": 0.28}, "shares_at_the_fermi_level_percent": {"Al 3p": 23, "Ag 4d": 4, "Zn 3d": 1, "the rest": 71}, "states_at_the_fermi_level_per_eV_per_atom_of_its_element": {"Ag 4d": 0.04, "Zn 3d": 0.006, "Al 3p": 0.31}}, "ground_state": {"method": "r²SCAN", "program": "our DFT code", "energy_above_hull_meV_per_atom": 101, "magnetic_order": "none"}, "notes_on_the_results": {"notes": ["Within 1.5 eV of the Fermi level the density of states, per eV and atom and averaged over about 0.1 eV, is highest (0.33) at +1.05 eV. Within 1.5 eV of the Fermi level it is lowest (0.22) at +0.30 eV.", "The rest of the states lies in shells that aren't named, such as most elements' outer s, or in no orbital, as between the atoms. At the Fermi level it is so large that the named shells are a poor description. Most metals' empty p shells aren't projected on, so their neighbours' counts and shares take in part of that weight."]}, "run_times": {"this_property": ["Our DFT code, r²SCAN single point with density of states (12 atoms, 312 k-points, 1,800-point k-mesh for the density of states): 53 s on 16 vCPUs (Intel Xeon)."]}}